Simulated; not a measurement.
{"formula": "Cu5Si", "space_group": "P-62m", "property": "surface energy and work function", "of": {"face": "(1 1 -2 0)", "terminations": ["3 Cu, with Cu2Si at 0.73 Å beneath it as cut", "Cu2Si, with 3 Cu at 0.73 Å beneath it as cut"]}, "method": {"name": "r²SCAN on a slab", "program": "dft", "known_error": "In our r²SCAN tests, work functions were 0.2 eV too low on average and up to 0.7 (37 faces of 16 crystals), and five elements' mean surface energies within 21% of measurement; compounds' are untested."}, "notes": ["The surface stress is rough: in our test on one face of a metal, it went from 0.8 to 1.9 N/m with the mesh and the thickness.", "The cut breaks 38.2 Cu–Cu (2.49 to 2.57 Å) and 19.1 Cu–Si (2.51 to 2.54 Å) bonds per nm², for the two new faces together.", "The slab's two sides differ, so its energy and stress are their means, and any pair of numbers is in the order of the terminations.", "The slab is bare and stoichiometric. A learned potential (PET-OMat) chose its cut and starting positions, from which r²SCAN relaxed it, with its middle held. A reconstruction may have been missed, and no other thickness was tried."], "values": {"mean_surface_energy_J_per_m2": 1.34, "work_function_eV": [4.7, 4.8], "mean_tensile_surface_stress_averaged_over_directions_N_per_m": 1.9, "outer_atoms_move_out_from_slab_middle_A": [{"Cu": -0.09}, {"Si": -0.18, "Cu": -0.12}]}, "structure": {"cell": {"a": 4.401, "c": 4.119}, "sites": [["Cu", "2c", "1/3", "2/3", 0], ["Cu", "3g", 0.3264, 0, 0.5], ["Si", "1a", 0, 0, 0]], "relaxed_in": "r²SCAN", "starting_structure": "a calculated one from the Alexandria database", "slab": {"atoms": 30, "thickness_A": 11.0, "surface_cell": {"a": 4.12, "b": 7.62, "gamma": 90.0}}}, "ground_state": {"method": "r²SCAN", "program": "dft", "energy_above_hull_meV_per_atom": 15, "magnetic_order": "none"}, "run_times": {"this_property": ["The learned potential PET-OMat, first guess at the structure, which DFT may not use (6 atoms): 13 s on 4 vCPUs (AMD EPYC).", "The learned potential PET-OMat, screening and relaxations of candidate slabs, 3 runs (at most 112 atoms): from 29 s (1 face) to 2.7 min (13 faces) on 16 vCPUs, summing to 3.9 min.", "r²SCAN relaxation in a fixed cell (24 atoms, 81 k-points, cell with vacuum, 5 steps): 52 s on 4 vCPUs (AMD EPYC 9R45).", "r²SCAN single point, 4 runs: from 9 s (6 atoms, 2,704 k-points) to 91 s (12 atoms, 1,764 k-points) on 4 vCPUs, summing to 4.0 min.", "r²SCAN relaxation in a fixed cell, 3 runs (cell with vacuum, 4 steps): from 50 s (30 atoms, 45 k-points) to 2.4 min (48 atoms, 45 k-points) on 16 vCPUs (Intel Xeon), summing to 4.3 min.", "r²SCAN single point, 3 runs (cell with vacuum): from 87 s (24 atoms, 182 k-points) to 2.9 min (48 atoms, 98 k-points) on 16 vCPUs (Intel Xeon), summing to 6.1 min.", "r²SCAN single point (6 atoms, 3,276 k-points): 2.6 min on 4 vCPUs (Intel Xeon).", "Together these used 4.3 vCPU-hours.", "These runs were for 4 cuts of its faces together."]}}